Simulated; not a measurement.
{"formula": "LaMnFeSi2", "space_group": "I-4m2", "property": "altermagnetism and spin splitting", "method": {"name": "r²SCAN", "program": "dft", "known_error": "Its classing of a given order agreed with a second analysis for all 137 antiferromagnets in our tests, so it is as sure as the calculated order and structure."}, "notes": ["These values belong to the calculated collinear order, which may well not be the real one, and another order would have others.", "The remaining notes are on the crystal's structure and ground state.", "r²SCAN puts the magnetic metals Cr, Fe and Co too low in energy beside many of their compounds, so one that has been made can seem unstable, most of all where that element is among its competing phases.", "r²SCAN can give a metal moments that are too large, or that the real one lacks, and can choose the wrong order."], "caution": "The crystal's structure or ground state is in some doubt; see the notes after the results.", "structure": {"cell": {"a": 4.101, "c": 10.52}, "sites": [["La", "2a", 0, 0, 0], ["Mn", "2c", 0, 0.5, 0.25], ["Fe", "2d", 0, 0.5, 0.75], ["Si", "4e", 0, 0, 0.3786]], "relaxed_in": "r²SCAN", "starting_structure": "a calculated one from the Materials Project"}, "values": {"is_altermagnet": false, "largest_spin_moment_within_a_sphere_μB": 3.31}, "ground_state": {"method": "r²SCAN", "program": "dft", "energy_above_hull_meV_per_atom": 24, "magnetic_order": "antiferromagnetic"}, "notes_on_the_results": {"notes": ["In the calculated order, spins are opposed in half of the Fe–Mn pairs at 2.90 Å and in half of the Fe–Fe pairs at 4.10 Å. The real crystal's pattern can be another.", "It isn't an altermagnet, since a translation takes one spin's atoms to the other's, which makes the two spins' bands the same at every k-point. None of the orders that were searched is one.", "The remaining notes are on the crystal's structure and ground state.", "In its magnetic order, a distortion strains the crystal by up to 0.9% and shifts atoms by up to 0.05 Å, which is averaged out in the structure that is given."]}}